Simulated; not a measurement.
{"formula": "Ta2Mo2C3", "space_group": "C2/m", "property": "plasma frequency and Fermi velocity", "method": {"name": "r²SCAN", "program": "The DFT code and BoltzTraP2 26.3.1", "known_error": "In our tests on 28 metals, its plasma frequencies missed the measured ones by 13% in the median and were mostly too high, most of all in the magnets Fe and FeSn, at 1.7 and 2.6 times the measured."}, "notes": ["BoltzTraP2 interpolated the bands from 1886 irreducible k-points. The sums over the Fermi surface are at 300 K, without spin–orbit coupling. The plasma frequency is Drude's, unscreened. All electrons are taken to have one mean free path λ, which isn't calculated. Correlations that make electrons heavier are left out."], "structure": {"cell": {"a": 10.274, "b": 3.096, "c": 5.358, "beta": 101.74}, "sites": [["Ta", "4i", 0.3776, 0, 0.129], ["Mo", "4i", 0.1375, 0, 0.3683], ["C", "2a", 0, 0, 0], ["C", "4i", 0.2513, 0, 0.7565]], "relaxed_in": "r²SCAN", "starting_structure": "a calculated one from the Alexandria database"}, "values": {"plasma_frequency_eV": 3.99, "rms_fermi_velocity_1e5_m_per_s": 4.29, "resistivity_times_mean_free_path_1e-16_ohm_m2": 14.1, "lowest_plasma_frequency_eV": 3.58, "highest_plasma_frequency_eV": 4.28, "resistivity_times_mean_free_path_along_best_axis_1e-16_ohm_m2": 12.7, "resistivity_times_mean_free_path_along_worst_axis_1e-16_ohm_m2": 17.3}, "ground_state": {"method": "r²SCAN", "program": "dft", "energy_above_hull_meV_per_atom": 42, "magnetic_order": "none"}, "notes_on_the_results": {"notes": ["The plasma frequency is 4.28 eV along b, 4.07 at 27° from the normal to the ab plane and 3.58 at 27° from a, with a root mean square of 3.99.", "The resistivity times λ is 12.7 × 10⁻¹⁶ Ω m² at 31° from the normal to the ab plane, 13.1 along b and 17.3 at 31° from a, with a harmonic mean of 14.1."]}, "run_times": {"this_property": ["r²SCAN single point with band energies, 5 runs (7 atoms, 588 k-points): from 6 s (bands at 262 k-points) to 19 s (bands at 1,886 k-points) on 16 vCPUs (AMD EPYC), summing to 47 s.", "BoltzTraP2, band interpolation and Boltzmann transport, 3 runs (7 atoms): from 6 s (4 bands, 262 irreducible k-points) to 22 s (5 bands, 1,886 irreducible k-points) on 4 vCPUs (AMD EPYC), summing to 35 s.", "Together these used 15 vCPU-minutes."]}}